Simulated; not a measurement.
{"formula": "La2Zn2O5", "space_group": "Pnma", "property": "electronic permittivity and Born charges", "method": {"name": "HSE06 perturbation theory, with the ions held, on the structure from r²SCAN", "program": "dft", "known_error": "In our tests of HSE06 on 19 crystals without moments, the electronic permittivity was typically 2% from the measured one, and at worst 35% too low."}, "notes": ["The indices and the reflectance, at normal incidence, hold well below the gap and above the vibrations, and the polarisability is by Clausius and Mossotti's relation. A single permittivity is a mean over directions, and the single index and the reflectance follow from the mean electronic permittivity. The principal indices are listed lowest first, and the birefringence is their spread.", "Tensors have x along a and y in the plane of a and b, and a Born tensor is that of the atom at its site's listed position, with a row for each direction of the field. An element's sites are numbered in the structure's order.", "The structure's stability wasn't tested in HSE06.", "The remaining notes are on the crystal's structure and ground state.", "The gap of an oxide of Zn, Cd, In or tetravalent Sn in r²SCAN is often half the real one."], "structure": {"cell": {"a": 5.545, "b": 15.868, "c": 5.682}, "sites": [["La", "8d", 0.0288, 0.1133, 0.4882], ["Zn", "4a", 0, 0, 0], ["Zn", "4c", 0.0439, 0.25, 0.9487], ["O", "4c", 0.399, 0.25, 0.8775], ["O", "8d", 0.0353, 0.6415, 0.9189], ["O", "8d", 0.2143, 0.5174, 0.2878]], "relaxed_in": "r²SCAN", "starting_structure": "a calculated one from the Alexandria database"}, "values": {"electronic_permittivity": 4.12, "refractive_index": 2.03, "principal_refractive_indices": [2.016, 2.028, 2.042], "birefringence": 0.026, "reflectance_below_the_gap": 0.115, "electronic_polarisability_Å3_per_formula_unit": 15.2, "electronic_permittivity_tensor": [[4.06, 0, 0], [0, 4.17, 0], [0, 0, 4.11]], "born_charges_e": [{"site": "La", "mean": 4.14, "tensor": [[4.01, -0.16, -0.1], [-0.1, 4.2, -0.08], [-0.21, -0.14, 4.2]]}, {"site": "Zn1", "mean": 2.23, "tensor": [[2.29, -0.07, -0.1], [-0.05, 2.02, 0.01], [0.07, -0.02, 2.39]]}, {"site": "Zn2", "mean": 2.01, "tensor": [[1.89, 0, -0.04], [0, 2.29, 0], [-0.06, 0, 1.84]]}, {"site": "O1", "mean": -2.54, "tensor": [[-2.29, 0, 0.16], [0, -3.24, 0], [0.12, 0, -2.09]]}, {"site": "O2", "mean": -2.47, "tensor": [[-2.42, 0.18, -0.18], [0.22, -2.38, -0.43], [-0.19, -0.33, -2.61]]}, {"site": "O3", "mean": -2.52, "tensor": [[-2.54, 0.06, 0.18], [0.09, -2.36, 0.03], [0.21, 0, -2.65]]}]}, "ground_state": {"method": "r²SCAN", "program": "dft", "energy_above_hull_meV_per_atom": 52, "magnetic_order": "none"}, "run_times": {"this_property": ["HSE06 single point (36 atoms, 12 k-points): 19 s on 16 vCPUs (AMD EPYC).", "HSE06 DFPT permittivity and Born charges with their ground state (36 atoms, 12 k-points, further k-points of its own for the field's response): 3.7 min on 32 vCPUs (Intel Xeon).", "Together these used 2.0 vCPU-hours."]}}